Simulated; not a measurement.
{"title": "On fluorinated α-Al₂O₃(0001), with 15.3 F per nm², one Al atom takes 3 CH₃COO in exchange for the surface's halide", "sort": "ligand exchange", "process": "A model of a step in thermal atomic layer etching. Materials and reagents are varied systematically, so this pair needn't be a known or workable etch.", "surface": "fluorinated α-Al₂O₃(0001), with 15.3 F per nm². The reacting atom is one of the top Al atoms, chosen for its bonds to F. It starts with 3 O and 3 F as neighbours, of which no F is terminal.", "notation": "Each energy is that of its equation's right side less the left, so it's negative where energy is released. What isn't in square brackets is a gas.", "series": [{"series": "On fluorides and fluorinated surfaces, a metal atom takes 3 CH₃COO in exchange for the surface's halide", "what_changes": "the surface", "here": "fluorinated α-Al₂O₃(0001), with 15.3 F per nm²"}, {"series": "On fluorinated α-Al₂O₃(0001), with 15.3 F per nm², one Al atom takes 3 of an anionic ligand in exchange for the surface's halide", "what_changes": "the ligand", "here": "CH₃COO"}, {"series": "On fluorinated α-Al₂O₃(0001), with 15.3 F per nm², one Al atom takes one CH₃COO after another", "what_changes": "their number", "here": 3}, {"series": "On fluorides and fluorinated surfaces, a metal atom takes as many CH₃COO as its valence", "what_changes": "the surface", "here": "fluorinated α-Al₂O₃(0001), with 15.3 F per nm²"}], "method": {"slab": "The slab was cut from the bulk crystal, with 4 Al–O₃–Al layers, of which the lowest is held. Each outer Al and its three O were replaced by three F. Its back has the same ending, which is held too. For this record DFT relaxed all but the 28 held atoms of the slab's 126 (Al₄₂O₄₂F₄₂), in a periodic cell of 12.58 by 12.58 Å at 120° (1.37 nm²) that is 25 Å high.", "dft": "Plane-wave PAW DFT in our DFT code, with a cutoff of 570 eV (around which the plane waves fade out), the Γ point alone, Gaussian smearing of 0.02 eV and a dipole correction. Each gas is one molecule in a box, at the same cutoff. Structures were converged on r²SCAN+rVV10's own forces, to 0.03 eV/Å unless a doubt says otherwise, by our optimiser, in which a learned potential only chooses the next point. Each energy is then a single point with a search for lower electronic states, magnetic ones included. The values in HSE06-D3(BJ), rev-vdW-DF2, RPBE and ωB97M-V are such single points on r²SCAN+rVV10's structures, and not those methods' own minima or saddles. RPBE has no dispersion term, so can put a state that dispersion binds, as it does a large adsorbed molecule, far too high.", "search": "Each changed surface was searched with the potential PET-MAD-S 1.6, learned from r²SCAN without spin, with D3(BJ) added, in 432 to 480 relaxations from random starts, short hot dynamics, ligands placed anew and hops of anions. Only forms in which every ligand is whole and bonded to the reacting atom, and no other metal atom has moved by over 1.6 Å, were counted. Those counts include a deeper search, from new starts and with more moves of anions, for the surface with 2 CH₃COO on its Al atom and 2 F fewer, the surface with 3 CH₃COO on its Al atom and 3 F fewer and the surface without its Al atom and 3 F. For the surface with 2 CH₃COO on its Al atom and 2 F fewer, DFT also relaxed a form that was found from another start. For the surface with 3 CH₃COO on its Al atom and 3 F fewer, DFT also relaxed a form that was found from another start. The vacancy was also searched without the limit on moves, which gained 0.1 eV at most. Molecules' shapes and spins were searched with the learned potential OrbMol-v2. DFT relaxed the lowest one or few of each, and its own lowest is given. A lower form may exist."}, "known_errors": ["This sort missed our check against the temperatures at which chlorosilanes and TiCl₄ begin to etch fluoride powders, which tests only an order. Over 17 cases, the energy of an atom's whole removal from one flat face in r²SCAN+rVV10 put 28 of 38 like pairs (74%) in the measured order, where the mark was 75% and chance gives 50%. Those cases rest on seven slabs, and no other ligand or sort of surface was tested.", "A search with twice the effort and another seed led DFT to a form of one of the changed surfaces over 0.1 eV lower in 11 of 46 repeated cases (by up to 1.33 eV). Those repeats were made without any deeper search. On halides, slabs with 1.5 to 2.1 times the atoms changed 12 cases' energies by 0.076 eV on average (2.1% of their mean size), and by at most 0.22. VASP, on the same structures and where it found the same total moments, changed 26 cases' energies by 0.035 eV on average (1.3% of their mean size), and by at most 0.18. A finer k-mesh changed 24 cases' energies by 0.007 eV on average (0.2% of their mean size), and by at most 0.08.", "With two or more ligands on the atom, one search alone can miss a far lower form. ", "Molecules and crystals passed our check of the changes between like cases, against measured or tabulated enthalpies, which include the vibrations that these energies lack. r²SCAN+rVV10's mean errors, with their shares of the enthalpies' mean size, were 0.17 eV (5%) for 19 sublimations of halides, 0.10 eV (9%) for 13 gaseous dimers and adducts, 0.31 eV (33%) for 9 gas reactions that each exchange two to four F for Cl (half of it from InF₃ alone) and 0.33 eV (35%) for 4 reactions that form gaseous acetylacetonates. In the first two groups its values mostly lie above the enthalpies. On r²SCAN+rVV10's structures the four shares were 4, 8, 50 and 52% in HSE06-D3(BJ); 11, 10, 39 and 46% in rev-vdW-DF2; 43, 42, 41 and 53% in RPBE; 4, 5, 35 and 24% in ωB97M-V.", "Energies are electronic ones, extrapolated to no smearing, with no zero-point, thermal or entropy terms and no spin–orbit coupling. They hold for this slab and coverage, and the slab's size wasn't varied for this case.", "These are differences between minima. No barrier was calculated, nor any decomposition of the ligands, and each gas is the one written molecule, though some would condense or form larger ones."], "doubts": ["Its metal atoms are sixfold, under a closed layer of bridging F, so it's probably far less reactive than a rough fluorinated surface."], "values": [{"quantity": "energy to take up the last ligand from its acid", "definition": "[the surface with 2 CH₃COO on its Al atom and 2 F fewer] + CH₃COOH → [the surface with 3 CH₃COO on its Al atom and 3 F fewer] + HF", "eV": {"r²SCAN+rVV10": -0.68, "HSE06-D3(BJ)": -0.67, "rev-vdW-DF2": -0.61, "RPBE": 0.09, "ωB97M-V": -0.75}, "agreement": "The 4 methods with dispersion agree on the sign, and span 0.14 eV, or 21% of r²SCAN+rVV10's value. RPBE, without dispersion, has the opposite sign to r²SCAN+rVV10."}, {"quantity": "energy for the atom to leave with its ligands", "definition": "[the surface with 3 CH₃COO on its Al atom and 3 F fewer] → [the surface without its Al atom and 3 F] + Al(CH₃COO)₃", "eV": {"r²SCAN+rVV10": 3.79, "HSE06-D3(BJ)": 3.56, "rev-vdW-DF2": 3.17, "RPBE": 0.29, "ωB97M-V": 3.91}, "agreement": "The 4 methods with dispersion agree on the sign, and span 0.74 eV, or 20% of r²SCAN+rVV10's value. RPBE, without dispersion, has the same sign as r²SCAN+rVV10."}, {"quantity": "energy for the atom to leave as its plain halide", "definition": "[the starting surface] → [the surface without its Al atom and 3 F] + AlF₃", "eV": {"r²SCAN+rVV10": 4.86, "HSE06-D3(BJ)": 4.6, "rev-vdW-DF2": 4.01, "RPBE": 2.45, "ωB97M-V": 4.67}, "agreement": "The 4 methods with dispersion agree on the sign, and span 0.85 eV, or 17% of r²SCAN+rVV10's value. RPBE, without dispersion, has the same sign as r²SCAN+rVV10."}, {"quantity": "energy of the whole removal from this site", "definition": "[the starting surface] + 3 CH₃COOH → [the surface without its Al atom and 3 F] + Al(CH₃COO)₃ + 3 HF", "eV": {"r²SCAN+rVV10": 4.42, "HSE06-D3(BJ)": 4.19, "rev-vdW-DF2": 3.78, "RPBE": 2.62, "ωB97M-V": 4.24}, "agreement": "The 4 methods with dispersion agree on the sign, and span 0.64 eV, or 14% of r²SCAN+rVV10's value. RPBE, without dispersion, has the same sign as r²SCAN+rVV10."}], "notes": ["With 2 CH₃COO, the Al atom has moved 1.6 Å from its site, and is already partly removed.", "With 3 CH₃COO, the Al atom has moved 1.7 Å from its site, and is already partly removed."], "states": {"about": "All of these are r²SCAN+rVV10's, unless a key names another method. An atom's number is its place in the cell, and a bonded neighbour is any atom within about 1.3 times the sum of the covalent radii. A slab's gap and edges are those of the whole thin slab at its k-points, surface states and underside included, so they aren't the material's own. Where a molecule has no bound empty level, its LUMO is a state of its box. The dipole is the whole cell's, and is positive where its positive end is on top. Numbers differ from state to state. Positions are those of the reacting atom, its ligands and their bonded neighbours, or of the atoms around a vacancy, with the vacuum along +z.", "each": [{"state": "the starting surface", "formula": "Al₄₂O₄₂F₄₂", "bonded_neighbours_Å": {"Al104": "F113 1.76, F116 1.76, F120 1.76, O79 1.92, O74 1.92, O73 1.92"}, "bonds_that_tie_it_to_the_surface_Å": {"Al104": [1.76, 1.76, 1.76, 1.92, 1.92, 1.92]}, "bader_charges_e": {"Al104": 2.62}, "gap_eV": {"r²SCAN+rVV10": 7.71, "HSE06-D3(BJ)": 8.7}, "band_edges_from_the_vacuum_eV": {"r²SCAN+rVV10": {"highest_filled": -9.32, "lowest_empty": -1.61}, "HSE06-D3(BJ)": {"highest_filled": -10.19, "lowest_empty": -1.5}}, "dipole_e_Å": -0.04, "positions_Å": "O73 1.11 0.96 10.24; O74 0.28 -1.44 10.24; O79 -1.39 0.48 10.24; Al104 0.00 0.00 11.48; F113 1.52 -0.31 12.31; F116 -1.03 -1.15 12.31; F120 -0.49 1.47 12.31"}, {"state": "the surface with 2 CH₃COO on its Al atom and 2 F fewer", "formula": "Al₄₂C₄H₆O₄₆F₄₀", "other_starts_relaxed_by_dft_lie_higher_by_eV": [0.1, 0.13, 0.19, 0.32], "bonded_neighbours_Å": {"Al104": "F112 1.71, F118 1.75, F120 1.76, O132 1.87, O125 1.88"}, "bonds_that_tie_it_to_the_surface_Å": {"Al104": [1.71, 1.75, 1.76]}, "ligands'_bonds_to_metal_atoms_Å": ["CH₃COO: O125–Al104 1.88, O128–Al95 2.08, O128–Al99 1.92", "CH₃COO: O132–Al104 1.87, O135–Al96 2.11, O135–Al105 1.91"], "rise_from_its_starting_place_Å": 1.53, "bader_charges_e": {"Al104": 2.64, "O125": -1.33, "O128": -1.41, "O132": -1.34, "O135": -1.4, "sum over the ligands": -1.7}, "gap_eV": {"r²SCAN+rVV10": 4.41, "HSE06-D3(BJ)": 5.76}, "dipole_e_Å": 1.46}, {"state": "the surface with 3 CH₃COO on its Al atom and 3 F fewer", "formula": "Al₄₂C₆H₉O₄₈F₃₉", "other_starts_relaxed_by_dft_lie_higher_by_eV": [0.66, 0.66, 0.81], "bonded_neighbours_Å": {"Al104": "F117 1.79, F119 1.79, F112 1.79, O138 1.91, O131 1.91, O124 1.91"}, "bonds_that_tie_it_to_the_surface_Å": {"Al104": [1.79, 1.79, 1.79]}, "ligands'_bonds_to_metal_atoms_Å": ["CH₃COO: O124–Al104 1.91, O127–Al95 2.07, O127–Al99 1.91", "CH₃COO: O131–Al104 1.91, O134–Al96 2.07, O134–Al105 1.91", "CH₃COO: O138–Al104 1.91, O141–Al92 2.07, O141–Al103 1.91"], "rise_from_its_starting_place_Å": 1.66, "bader_charges_e": {"Al104": 2.64, "O124": -1.32, "O127": -1.41, "O131": -1.32, "O134": -1.41, "O138": -1.32, "O141": -1.41, "sum over the ligands": -2.56}, "gap_eV": {"r²SCAN+rVV10": 4.68, "HSE06-D3(BJ)": 6.07}, "band_edges_from_the_vacuum_eV": {"r²SCAN+rVV10": {"highest_filled": -6.39, "lowest_empty": -1.71}, "HSE06-D3(BJ)": {"highest_filled": -7.3, "lowest_empty": -1.24}}, "dipole_e_Å": 1.57, "positions_Å": "Al92 -1.66 1.98 11.07; Al95 2.55 0.45 11.07; Al96 -0.88 -2.43 11.07; Al99 3.58 3.10 11.47; Al103 -4.47 1.55 11.47; Al104 0.00 0.00 13.14; Al105 0.89 -4.65 11.47; F112 1.46 -0.45 12.21; F117 -0.34 1.49 12.21; F119 -1.12 -1.04 12.21; O124 1.18 1.11 14.14; C125 2.06 1.90 13.73; C126 2.66 2.87 14.69; O127 2.46 1.94 12.49; H128 2.43 2.57 15.71; H129 3.73 2.95 14.53; H130 2.22 3.85 14.49; O131 0.37 -1.58 14.14; C132 0.62 -2.73 13.73; C133 1.17 -3.73 14.69; O134 0.46 -3.10 12.49; H135 1.01 -3.39 15.70; H136 0.71 -4.71 14.52; H137 2.24 -3.83 14.49; O138 -1.55 0.47 14.14; C139 -2.68 0.83 13.73; C140 -3.81 0.86 14.69; O141 -2.91 1.16 12.49; H142 -4.44 -0.02 14.49; H143 -3.44 0.81 15.70; H144 -4.43 1.74 14.52"}, {"state": "CH₃COOH", "formula": "C₂H₄O₂", "bonded_neighbours_Å": {"H1": "O2 0.97"}, "bader_charges_e": {"H1": 0.59, "O5": -1.23}}, {"state": "HF", "formula": "HF", "bonded_neighbours_Å": {"H1": "F2 0.92"}, "bader_charges_e": {"H1": 0.72, "F2": -0.72}}, {"state": "the surface without its Al atom and 3 F", "formula": "Al₄₁O₄₂F₃₉", "bonded_neighbours_Å": {"O74": "Al96 1.75, Al70 1.79, Al62 1.88", "O79": "Al92 1.75, Al69 1.79, Al62 1.88", "O73": "Al95 1.75, Al67 1.79, Al62 1.88", "Al96": "O74 1.75, O78 1.82, O83 1.86, F112 1.85, F118 1.86", "Al92": "O79 1.75, O76 1.82, O82 1.86, F106 1.85, F116 1.86", "Al95": "O73 1.75, O81 1.82, O88 1.86, F115 1.85, F111 1.86", "F116": "Al103 1.78, Al92 1.86", "F111": "Al99 1.78, Al95 1.86"}, "gap_eV": {"r²SCAN+rVV10": 6.72, "HSE06-D3(BJ)": 7.78}, "dipole_e_Å": 0.28, "positions_Å": "O73 7.45 11.89 10.23; O74 6.58 9.39 10.23; O79 4.84 11.39 10.23; Al92 4.46 12.93 10.98; Al95 8.96 11.46 10.98; Al96 5.44 8.29 10.98; F111 8.82 12.80 12.26; F116 3.37 12.13 12.26"}, {"state": "Al(CH₃COO)₃", "formula": "AlC₆H₉O₆", "bonded_neighbours_Å": {"Al1": "O2 1.91, O12 1.91, O16 1.91, O19 1.92, O9 1.92, O5 1.92, C10 2.25, C3 2.25, C17 2.26"}, "bader_charges_e": {"Al1": 2.58, "O2": -1.33, "O5": -1.33, "O9": -1.33, "O12": -1.33, "O16": -1.33, "O19": -1.33}, "homo_lumo_gap_eV": {"r²SCAN+rVV10": 6.48, "HSE06-D3(BJ)": 7.86}, "positions_Å": "Al1 8.79 10.17 10.18; O2 7.61 8.72 10.59; C3 8.61 8.11 11.08; C4 8.47 6.77 11.70; O5 9.72 8.72 11.03; H6 7.99 6.88 12.67; H7 7.82 6.14 11.08; H8 9.44 6.31 11.84; O9 7.48 11.52 9.82; C10 7.61 11.89 11.03; C11 6.85 13.04 11.60; O12 8.45 11.23 11.73; H13 6.44 12.76 12.56; H14 6.07 13.36 10.92; H15 7.55 13.86 11.77; O16 9.20 9.69 8.37; C17 10.17 10.51 8.42; C18 11.10 10.70 7.28; O19 10.32 11.13 9.53; H20 11.92 9.98 7.39; H21 10.60 10.50 6.34; H22 11.53 11.70 7.30"}, {"state": "AlF₃", "formula": "AlF₃", "bonded_neighbours_Å": {"Al1": "F4 1.63, F3 1.63, F2 1.63"}, "bader_charges_e": {"Al1": 2.6, "F4": -0.87}}]}, "run_times": ["r²SCAN+rVV10 relaxation in our DFT code, with the learned potential PET-MAD choosing the steps, 12 runs (122 to 144 atoms): 31 to 135 s each on 16 vCPUs (AMD EPYC, AMD EPYC 9755, Intel Xeon).", "r²SCAN+rVV10 single point in our DFT code, with a search for lower electronic states, 12 runs (122 to 144 atoms): 44 to 238 s each on 16 vCPUs (AMD EPYC, AMD EPYC 9755, Intel Xeon, Intel Xeon 6975P-C).", "search for low forms with the learned potential PET-MAD and D3(BJ), 9 runs (122 to 144 atoms): 1,379 to 4,270 s each on 16 vCPUs (AMD EPYC, Intel Xeon).", "search for low forms with the learned potential PET-MAD and D3(BJ) (126 atoms): 1,660 s on 32 vCPUs (Intel Xeon).", "rev-vdW-DF2 single point in our DFT code, with a search for lower electronic states, 5 runs (122 to 144 atoms): 33 to 85 s each on 16 vCPUs (AMD EPYC, AMD EPYC 9755, Intel Xeon).", "RPBE single point in our DFT code, with a search for lower electronic states, 5 runs (122 to 144 atoms): 27 to 54 s each on 16 vCPUs (AMD EPYC, AMD EPYC 9755).", "HSE06-D3(BJ) single point in our DFT code, with a search for lower electronic states, 3 runs (122 to 126 atoms): 11 to 13 s each on one H200.", "ωB97M-V single point in our DFT code, with a search for lower electronic states, 3 runs (122 to 126 atoms): 25 to 26 s each on one H200.", "HSE06-D3(BJ) single point in our DFT code, with a search for lower electronic states, 2 runs (138 to 144 atoms): 15 to 17 s each on one H100.", "ωB97M-V single point in our DFT code, with a search for lower electronic states, 2 runs (138 to 144 atoms): 26 to 34 s each on one H100.", "search for a molecule's low forms with the learned potential OrbMol-v2, 4 runs (2 to 22 atoms): 14 to 65 s each on 8 vCPUs (AMD EPYC, Intel Xeon).", "r²SCAN+rVV10 relaxation of a molecule in our DFT code, with the learned potential OrbMol-v2 choosing the steps, 4 runs (2 to 22 atoms): 12 to 75 s each on 16 vCPUs (AMD EPYC, Intel Xeon).", "r²SCAN+rVV10 single point of a molecule in our DFT code, with a search for lower electronic states, 3 runs (2 to 8 atoms): 29 to 40 s each on 8 vCPUs (AMD EPYC).", "rev-vdW-DF2 single point of a molecule in our DFT code, with a search for lower electronic states, 3 runs (2 to 8 atoms): 18 to 25 s each on 8 vCPUs (AMD EPYC).", "RPBE single point of a molecule in our DFT code, with a search for lower electronic states, 3 runs (2 to 8 atoms): 9 to 12 s each on 8 vCPUs (AMD EPYC).", "HSE06-D3(BJ) single point of a molecule in our DFT code, with a search for lower electronic states, 3 runs (2 to 8 atoms): 19 to 28 s each on 8 vCPUs (AMD EPYC).", "ωB97M-V single point of a molecule in our DFT code, with a search for lower electronic states, 3 runs (2 to 8 atoms): 63 to 117 s each on 8 vCPUs (AMD EPYC).", "r²SCAN+rVV10 single point of a molecule in our DFT code, with a search for lower electronic states (22 atoms): 110 s on 16 vCPUs (Intel Xeon).", "rev-vdW-DF2 single point of a molecule in our DFT code, with a search for lower electronic states (22 atoms): 52 s on 16 vCPUs (Intel Xeon).", "RPBE single point of a molecule in our DFT code, with a search for lower electronic states (22 atoms): 26 s on 16 vCPUs (Intel Xeon).", "HSE06-D3(BJ) single point of a molecule in our DFT code, with a search for lower electronic states (22 atoms): 84 s on 16 vCPUs (Intel Xeon).", "ωB97M-V single point of a molecule in our DFT code, with a search for lower electronic states (22 atoms): 206 s on 16 vCPUs (Intel Xeon)."]}